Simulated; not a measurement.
{"formula": "Nd2Zr2O7", "space_group": "Fd-3m", "property": "sound speeds, the Debye temperature, and rough estimates of the thermal conductivity", "method": {"name": "Christoffel's equation for sound, starting from the crystal as relaxed in BEEF-vdW", "program": "VASP 6.6.1", "run_in": "BEEF-vdW", "by_quantity": ["Debye temperature, longitudinal speed of sound, transverse speed of sound: BEEF-vdW, from the elastic constants"], "in_general": "The elastic constants, from strained cells in the ground state's own method, give the speeds and the Debye temperature. Cahill's model gives the conductivity of a glass, and Slack's formula a rough one for the crystal, with no scattering calculated and the anharmonicity guessed from Poisson's ratio. In our test on 51 measured crystals, with r²SCAN's elastic constants, Slack's was typically off by a factor of 2.6, either way. The ground state's own program gives the stresses. Our own scripts fit the elastic constants to them, and apply the published formulas.", "caveats": ["Our PAW files hold the 4f electrons of Nd in the core, as those of a trivalent ion, so its 4f moments and levels are left out unless a method treats that shell by name."]}, "values": {"longitudinal_sound_speed_of_a_polycrystal_in_km/s": 6.65, "shear_sound_speed_of_a_polycrystal_in_km/s": 3.75, "Debye_mean_of_the_sound_speeds_in_km/s": 4.18, "highest_sound_speed_in_any_direction_in_km/s": 6.66, "lowest_sound_speed_in_any_direction_in_km/s": 3.75, "acoustic_impedance_of_a_polycrystal_in_MRayl": 40.9, "Debye_temperature_from_the_elastic_constants_in_K": 512, "least_lattice_thermal_conductivity_at_300_K_by_Cahill's_model_in_W/(m_K)": 1.12, "lattice_thermal_conductivity_at_300_K_by_Slack's_formula_in_W/(m_K)": 9.3}, "structure": {"origin_choice": 2, "cell": {"a": 10.796}, "sites": [["Nd", "16c", 0, 0, 0], ["Zr", "16d", 0.5, 0.5, 0.5], ["O", "8a", 0.125, 0.125, 0.125], ["O", "48f", 0.4163, 0.125, 0.125]], "relaxed_in": "BEEF-vdW", "starting_structure": "a measured one from the Crystallography Open Database"}, "notes_on_the_results": {"notes": ["Sound, from the elastic constants by VASP's BEEF-vdW: in a polycrystal 6.65 km/s lengthwise and 3.75 in shear, from a bulk modulus of 157 GPa, a shear modulus of 86.7 GPa and a density of 6.15 g/cm³. Its acoustic impedance is 40.9 MRayl.", "The three waves' speeds in km/s are 6.66, 3.75 and 3.75 along a. Over all directions they range from 3.75 to 6.66.", "Debye temperature: 512 K, from a mean speed of 4.18 km/s, which is over the single crystal's directions and weights the slowest waves most.", "Cahill's model gives 1.12 W/(m K) at 300 K for the conductivity that its lattice would have as a glass, which is roughly the least that it could have.", "Slack's formula gives 9.3 W/(m K) at 300 K, for 22 atoms in the primitive cell and a Grüneisen parameter of 1.58, which is only guessed from Poisson's ratio, 0.27. No scattering of phonons was calculated."]}, "run_times": {"this_calculation": ["The learned potential PET-OMat, finite-difference Hessian to precondition DFT's relaxation, 2 runs (22 atoms): 11 to 12 s each on 4 vCPUs (AMD EPYC).", "VASP, BEEF-vdW relaxation in a fixed cell for the elastic constants, 2 runs (22 atoms, 4×4×4 k-mesh, 3 steps): 3.4 to 5.7 min each on 32 vCPUs.", "Together these used 4.8 vCPU-hours."]}}